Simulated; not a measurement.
{"material": "Fm-3m Ca(110) on I4/mcm Fe₂B(211)", "family": "joints between two conductors", "design": {"substrate": "Fe2B", "film": "Ca", "fit": 1}, "method": "Our DFT code. r²SCAN+rVV10 with PAW at 480 eV and a dipole correction, on two stoichiometric slabs that meet at one interface, in vacuum. Each slab is about 12 Å thick. The learned potential PET-MAD, with D3, thins the strained film, relaxes each slab's far face, and searches the placings of a few stored endings. It moves a magnetic metal, and some other magnets, only as a whole, and those thin as a usual metal does. For up to three pairs of endings, DFT then relaxes up to 6 Å on each side of the interface, with the rest of the film rigid, and the same atoms of each slab alone. The values are those of the pair with the highest work of separation less the cost of its two cuts, which is the potential's less what the bare slabs gain in DFT. The crystals were relaxed once beforehand in VASP's r²SCAN+rVV10, and PET-MAD ranked their faces.", "check_against_measurements": {"summary": "The works were compared with published values for 30 pairs. The 6 pairs of solid elements, whose values rest on estimated surface energies, were 0.27 J/m² off (root mean square), but the 24 of a metal on a carbide, nitride or boride, mostly measured as liquid drops and then raised by 28% (the median by which the solid metals' calculated surface energies exceed their liquids' measured surface tensions), were 1.3 J/m² too high on average, and their differences hardly beat predicting none (1.15 against 1.26 J/m²). The work functions of 41 faces, nearly all of elements, were 0.31 eV off, and 0.11 eV too low on average. Works between other compounds, and the distance, are unchecked. About a fifth of the library was added after this comparison: most of its magnets, ordered alloys and semimetals, every crystal of over 24 atoms, and those with Pr, Nd or a noble gas.", "properties": {"work of separation": {"bar": "missed, with an error in a change of 1.18 J/m², against a bar of 0.45 and 1.44 for predicting no change", "least_change_taken_as_resolved": "1.45 J/m²"}, "contact potential": {"bar": "missed, with an error in a change of 0.41 eV, against a bar of 0.30 and 0.82 for predicting no change", "least_change_taken_as_resolved": "0.45 eV"}}}, "no_result": "In the learned potential PET-MAD the two crystals' atoms mix at once, so the search found no abrupt interface."}